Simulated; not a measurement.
{"material": "P6₃mc Ru₇B₃(10-10) on I4/mmm WSi₂(110)", "family": "joints between two conductors", "design": {"substrate": "WSi2", "film": "Ru7B3", "fit": 1}, "method": "One abrupt interface between two stoichiometric slabs in vacuum, at 0 K, with the film strained to the substrate. Indices are on the axes of each space group's standard setting. Each crystal was relaxed beforehand in r²SCAN+rVV10 in VASP. The learned potential PET-MAD ranked its faces and endings, and with D3 chose the arrangement, and but for magnetic metals and some other magnets set the film's thinning and inner displacements and each slab's far face, which DFT holds as they are. r²SCAN+rVV10 in our DFT code (PAW, 480 eV, dipole correction) relaxed up to 6 Å on each side of the interface, and the same atoms of each slab alone, for up to three pairs of endings. The values are those of the pair with the highest work of separation less the cost of its two cuts, which is the potential's less what the bare slabs gain in DFT.", "check_against_measurements": {"summary": "The works were compared with published values for 30 pairs. The 6 pairs of solid elements, whose values rest on estimated surface energies, were 0.27 J/m² off (root mean square), but the 24 of a metal on a carbide, nitride or boride, mostly measured as liquid drops and then raised by 28% (the median by which the solid metals' calculated surface energies exceed their liquids' measured surface tensions), were 1.3 J/m² too high on average, and their differences hardly beat predicting none (1.15 against 1.26 J/m²). The work functions of 41 faces, nearly all of elements, were 0.31 eV off, and 0.11 eV too low on average. Works between other compounds, and the distance, are unchecked. About a fifth of the library was added after this comparison: most of its magnets, ordered alloys and semimetals, every crystal of over 24 atoms, and those with Pr, Nd or a noble gas.", "properties": {"work of separation": {"bar": "missed, with an error in a change of 1.18 J/m², against a bar of 0.45 and 1.44 for predicting no change", "least_change_taken_as_resolved": "1.45 J/m²"}, "contact potential": {"bar": "missed, with an error in a change of 0.41 eV, against a bar of 0.30 and 0.82 for predicting no change", "least_change_taken_as_resolved": "0.45 eV"}}}, "warnings": ["Nothing tests how far the two crystals would react in time, or whether this interface could be grown. Other faces, endings or oxygen contents can give very different values."], "substrate": {"formula": "WSi2", "space_group": "I4/mmm", "lattice_lengths_A": [3.204, 3.204, 7.795], "face": "(110)", "cells_in_the_ending": 1, "outer_planes_before_relaxing": "WSi₂, WSi₂ at 2.3 Å", "on_the_relaxed_bare_face": "each element's outermost atom lies at a depth of 0.0 Å for Si and 0.2 Å for W", "bare_work_function_eV": 4.29}, "film": {"formula": "Ru7B3", "space_group": "P6_3mc", "lattice_lengths_A": [7.454, 7.454, 4.7], "face": "(10-10)", "cells_in_the_ending": 1, "outer_planes_before_relaxing": "Ru₃, B₂ at 0.7 Å, Ru at 1.0 Å, RuB at 1.7 Å", "on_the_relaxed_bare_face": "each element's outermost atom lies at a depth of 0.0 Å for Ru and 0.2 Å for B", "note": "The lattice lengths are the unstrained crystal's, and the bare levels the strained film's.", "bare_work_function_eV": 4.78}, "fit": "1 cell of Ru₇B₃(10-10) on 2 of WSi₂(110), with [0001] along [1-10], in 35.3 Å² and 76 atoms; the film is strained by +4.6% and −3.6% in the plane and −0.2% along its normal", "values": {"work_of_separation_J_per_m2": 5.0, "shortest_distance_across_A": 2.33, "contact_potential_eV": 0.49}, "standard_errors": {}, "definitions": {"work_of_separation_J_per_m2": "The energy to part the interface into two relaxed slabs, with the film still strained.", "shortest_distance_across_A": "The shortest distance between an atom of the substrate and one of the film.", "contact_potential_eV": "The film's work function less the substrate's, on the bare faces that join."}, "search": ["the learned potential PET-MAD, with D3's dispersion, relaxed 30 placings of 3 pairs of endings, and has a work of separation of 5.08 J/m² for this one", "WSi₂ ends, before relaxing and in one cell of its face, in WSi₂, WSi₂ at 2.3 Å", "Ru₇B₃ ends, before relaxing and in one cell of its face, in Ru₃, B₂ at 0.7 Å, Ru at 1.0 Å, RuB at 1.7 Å"], "other_endings": ["in the same DFT with Ru₇B₃ ending in Ru₂, B₂ at 0.4 Å, Ru at 0.8 Å, RuB at 1.5 Å (the cut goes through a plane of Ru₃, and leaves it partly filled, with Ru₂), which ranks 0.22 J/m² behind: contact potential +0.58 eV and work of separation 5.00 J/m², with a bare work function of 4.87 eV for Ru₇B₃ and Ru–Si nearest across (its joined cell's furthest atom, of B, moved 0.35 Å)", "in the same DFT with Ru₇B₃ ending in Ru, Ru₃ at 1.3 Å, B₂ at 1.8 Å, Ru at 2.1 Å (the cut goes through a plane of Ru₃, and leaves it partly filled, with Ru), which ranks 0.83 J/m² behind: contact potential +0.38 eV and work of separation 4.37 J/m², with a bare work function of 4.67 eV for Ru₇B₃ and Ru–Si nearest across (its joined cell's furthest atom, of Si, moved 0.75 Å)"], "bonding": "shortest distance across 2.33 Å (Ru–Si, the film's atom first); contacts within 1.17 times their covalent radii and 0.7 Å of both atoms' shortest: Ru–Si 17.0 per nm² at 2.33–2.62 Å, Ru–W 17.0 per nm² at 2.84–3.19 Å", "structure": {"cell_A": [[2.277, 3.917, 0.0], [-6.739, 3.917, 0.0], [0.0, 0.0, 38.4]], "symbols": "W Si Si W Si Si W Si Si W Si Si W Si Si W Si Si W Si Si W Si Si W Si Si W Si Si W Si Si W Si Si Ru Ru Ru B B Ru Ru B Ru Ru Ru Ru B Ru Ru B B Ru Ru Ru Ru Ru Ru B B Ru Ru B Ru Ru Ru Ru B Ru Ru B B Ru Ru Ru", "substrate_atoms": 36, "positions_from_the_learned_potential_A": [[-5.6, 5.88, 7.15], [-1.13, 3.28, 7.0], [-3.33, 4.56, 7.0], [-2.23, 3.92, 9.35], [-4.48, 5.22, 9.28], [0.02, 2.61, 9.28], [1.14, 1.96, 11.56], [-1.12, 3.27, 11.56], [-3.35, 4.57, 11.56], [-2.23, 3.92, 13.8], [-4.49, 5.22, 13.79], [0.02, 2.6, 13.79], [-5.6, 5.88, 16.03], [-1.11, 3.26, 16.04], [-3.35, 4.56, 16.04], [-6.72, 3.95, 18.35], [-4.43, 5.24, 18.26], [0.01, 2.66, 18.26], [-3.37, 1.96, 7.15], [-5.64, 3.28, 7.0], [-1.1, 0.64, 7.0], [-6.74, 3.92, 9.35], [-2.25, 1.31, 9.28], [-4.49, 2.61, 9.28], [-1.09, 5.88, 11.56], [-3.35, 7.19, 11.56], [1.16, 4.57, 11.56], [-4.46, 7.83, 13.81], [0.03, 5.22, 13.8], [-2.21, 6.52, 13.8], [-1.1, 5.87, 16.03], [-3.36, 7.19, 16.1], [1.17, 4.56, 16.1], [-2.23, 3.91, 18.22], [-0.06, 5.12, 18.28], [-2.26, 6.4, 18.28], [-6.67, 4.03, 31.4], [-3.05, 5.61, 31.23], [-0.35, 4.04, 31.23], [-4.54, 4.1, 31.16], [-0.92, 2.0, 31.16], [-2.8, 2.93, 30.57], [-5.5, 6.04, 30.17], [-1.55, 5.07, 29.89], [-1.14, 0.95, 29.25], [-5.34, 3.39, 29.25], [-3.38, 4.85, 28.73], [-0.84, 3.38, 28.73], [-6.01, 5.16, 28.24], [-3.23, 2.19, 27.99], [-5.05, 6.82, 27.36], [-0.04, 4.31, 27.03], [-2.96, 6.01, 27.04], [-0.7, 1.69, 26.63], [-4.93, 4.13, 26.62], [-2.08, 4.16, 26.39], [-3.22, 2.21, 25.25], [0.45, 3.64, 25.04], [-3.79, 6.1, 25.04], [-1.18, 2.34, 24.6], [-4.12, 4.05, 24.6], [-6.19, 4.86, 24.24], [-2.1, 4.14, 23.67], [-4.9, 7.07, 23.44], [-4.46, 2.87, 22.88], [-2.03, 1.46, 22.88], [-0.02, 2.92, 22.44], [-4.18, 5.34, 22.44], [-2.67, 3.15, 21.76], [-6.64, 4.09, 21.54], [-1.68, 4.85, 20.93], [-3.42, 6.22, 20.68], [0.36, 4.02, 20.67], [-4.14, 3.66, 20.24], [-1.51, 2.13, 20.24], [-5.52, 6.02, 20.21]], "relaxed_positions_A": [[-5.6, 5.88, 7.15], [-1.13, 3.28, 7.0], [-3.33, 4.56, 7.0], [-2.23, 3.92, 9.35], [-4.48, 5.22, 9.28], [0.02, 2.61, 9.28], [1.14, 1.96, 11.56], [-1.12, 3.27, 11.56], [-3.35, 4.57, 11.56], [-2.23, 3.92, 13.81], [-4.48, 5.23, 13.81], [0.02, 2.61, 13.81], [-5.59, 5.89, 16.06], [-1.12, 3.25, 16.08], [-3.36, 4.56, 16.08], [-6.71, 3.96, 18.41], [-4.43, 5.25, 18.31], [0.02, 2.67, 18.31], [-3.37, 1.96, 7.15], [-5.64, 3.28, 7.0], [-1.1, 0.64, 7.0], [-6.74, 3.92, 9.35], [-2.25, 1.31, 9.28], [-4.49, 2.61, 9.28], [-1.09, 5.88, 11.56], [-3.35, 7.19, 11.56], [1.16, 4.57, 11.56], [-4.46, 7.84, 13.83], [0.03, 5.22, 13.82], [-2.21, 6.53, 13.82], [-1.1, 5.87, 16.07], [-3.34, 7.21, 16.13], [1.18, 4.58, 16.13], [-2.23, 3.91, 18.27], [-0.05, 5.13, 18.35], [-2.25, 6.41, 18.35], [-6.66, 4.05, 31.52], [-3.04, 5.62, 31.34], [-0.34, 4.06, 31.34], [-4.53, 4.11, 31.27], [-0.92, 2.01, 31.28], [-2.79, 2.95, 30.68], [-5.49, 6.05, 30.29], [-1.55, 5.09, 30.01], [-1.14, 0.96, 29.37], [-5.34, 3.4, 29.37], [-3.37, 4.86, 28.84], [-0.84, 3.4, 28.84], [-6.0, 5.17, 28.35], [-3.23, 2.2, 28.11], [-5.04, 6.83, 27.47], [-0.04, 4.33, 27.15], [-2.95, 6.02, 27.15], [-0.69, 1.7, 26.74], [-4.93, 4.15, 26.73], [-2.08, 4.18, 26.5], [-3.22, 2.22, 25.37], [0.47, 3.65, 25.15], [-3.8, 6.13, 25.15], [-1.17, 2.33, 24.7], [-4.13, 4.05, 24.7], [-6.18, 4.88, 24.36], [-2.09, 4.16, 23.8], [-4.92, 7.05, 23.5], [-4.45, 2.87, 22.99], [-2.04, 1.47, 22.99], [-0.07, 2.95, 22.54], [-4.13, 5.31, 22.54], [-2.67, 3.15, 21.85], [-6.66, 4.06, 21.6], [-1.69, 4.85, 20.96], [-3.47, 6.2, 20.74], [0.37, 3.97, 20.75], [-4.15, 3.63, 20.35], [-1.53, 2.1, 20.35], [-5.54, 5.98, 20.25]], "largest_force_eV_per_A": 0.045}, "run_times": ["structure search with the learned potential PET-MAD and D3 (76 atoms): 198 s on 16 vCPUs (AMD EPYC).", "r²SCAN+rVV10 relaxation of a slab in our DFT code, 7 runs (36 to 76 atoms): 45 to 194 s each on 16 vCPUs (Intel Xeon).", "r²SCAN+rVV10 single point of a slab in our DFT code, 7 runs (36 to 76 atoms): 25 to 228 s each on 16 vCPUs (AMD EPYC, Intel Xeon)."]}